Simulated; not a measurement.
{"formula": "ScVMn4", "space_group": "R3m", "property": "electric field gradients and quadrupole couplings", "method": {"name": "r²SCAN", "program": "dft", "known_error": "In our tests on 74 crystals, none a known magnet or with a U, 83 quadrupole couplings lay typically 10% from the measured ones, but small ones can be far off, and in four salts with nearly degenerate d orbitals Fe's Mössbauer splittings were mostly 1.6 to 3 times too large."}, "notes": ["The gradients are for atoms at rest. Vzz is the tensor's principal value of largest size. A coupling is the size of eQVzz/h, for the isotope's tabulated quadrupole moment Q (Stone, IAEA, INDC(NDS)-0833, 2021). A site's number counts its element's sites in the structure's order.", "The gradients are those of the magnetic state, whose order, uneven filling of the orbitals or slight distortion can give a site a gradient or an asymmetry that the structure's symmetry forbids. Where it makes a site's atoms differ, the largest is given. An NQR line leaves out the hyperfine field of that order, which would split it.", "The remaining notes are on the crystal's structure and ground state.", "r²SCAN can give a metal moments that are too large, or that the real one lacks, and can choose the wrong order.", "r²SCAN's large moments on Mn made several metals' volumes over 5% too large in our tests."], "caution": "Some of these results are doubtful; see the notes after them.", "structure": {"cell": {"a": 5.2, "c": 11.874}, "sites": [["Sc", "3a", 0, 0, 0], ["V", "3a", 0, 0, 0.2499], ["Mn", "3a", 0, 0, 0.6288], ["Mn", "9b", 0.1674, 0.8326, 0.4625]], "relaxed_in": "r²SCAN", "starting_structure": "a calculated one from the Alexandria database"}, "values": {"sites": {"Sc": {"Vzz_1e21_V_per_m2": -1.65, "asymmetry": 0.0, "isotope": "45Sc", "quadrupole_coupling_size_MHz": 8.77, "highest_NQR_line_MHz": 1.88}, "V": {"Vzz_1e21_V_per_m2": -0.46, "asymmetry": 0.0, "Vzz_axis": "along c (towards a neighbouring Sc)", "isotope": "51V", "quadrupole_coupling_size_MHz": 0.572, "highest_NQR_line_MHz": 0.123}, "Mn1": {"Vzz_1e21_V_per_m2": -3.31, "asymmetry": 0.0, "isotope": "55Mn", "quadrupole_coupling_size_MHz": 26.4, "highest_NQR_line_MHz": 7.93}, "Mn2": {"Vzz_1e21_V_per_m2": -3.78, "asymmetry": 0.1, "isotope": "55Mn", "quadrupole_coupling_size_MHz": 30.2, "highest_NQR_line_MHz": 9.04}}}, "ground_state": {"method": "r²SCAN", "program": "dft", "energy_above_hull_meV_per_atom": 119, "magnetic_order": "ferrimagnetic"}, "notes_on_the_results": {"notes": ["By Löwdin's projections, V's d orbitals hold 3.87 electrons, and dxy + dx²−y² − (dxz + dyz)/2 − dz² is +0.03, with z along the axis of Vzz. These counts move charge from anions to cations, so they compare only between sites with like neighbours, and to about 0.03 electron. A positive imbalance makes Vzz more positive, but uneven p orbitals, which aren't counted, often outweigh it.", "At Sc, Mn1 and Mn2, a coarser mesh of k-points may change the gradient by up to a quarter, or by 0.04 × 10²¹ V/m² where it is small.", "The remaining notes are on the crystal's structure and ground state.", "The crystal's relaxation began in space group F-43m with 6 atoms in the primitive cell, and didn't keep that symmetry.", "Against the structure on which the magnetic orders were first compared, the lowest one's relaxation strains the crystal by up to 4.8%."]}, "run_times": {"this_property": ["r²SCAN single point with electric field gradients, 2 runs (6 atoms, spin-polarised): 49 s (13×13×13 k-mesh) and 2.1 min (17×17×17 k-mesh) on 16 vCPUs (Intel Xeon).", "r²SCAN single point (6 atoms, 10×10×10 k-mesh, spin-polarised): 91 s on 4 vCPUs (Intel Xeon).", "Together these used 54 vCPU-minutes."]}}